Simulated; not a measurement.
{"formula": "TiGe", "space_group": "Pnma", "property": "band gap", "method": {"name": "HSE06, without phonons or spin–orbit coupling", "program": "dft", "known_error": "In our tests HSE06 closed several narrow gaps, of up to 0.3 eV, and an optical one of 0.75 eV. A zero can also be false where the real crystal has a lower symmetry."}, "values": {"band_gap_eV": 0.0}, "structure": {"cell": {"a": 6.689, "b": 3.732, "c": 5.108}, "sites": [["Ti", "4c", 0.1772, 0.25, 0.1341], ["Ge", "4c", 0.0503, 0.25, 0.6594]], "relaxed_in": "r²SCAN", "starting_structure": "a calculated one, made by putting other elements into a structure from the Materials Project or the Crystallography Open Database and relaxing it with the learned potential PET-OMat"}, "ground_state": {"method": "r²SCAN", "program": "dft", "energy_above_hull_meV_per_atom": 35, "band_gap_eV": 0.0, "magnetic_order": "none"}, "notes_on_the_results": {"notes": ["The valence and conduction bands overlap, by at least 0.49 eV."]}, "run_times": {"this_property": ["HSE06 single point with band energies (8 atoms, 120 k-points, bands at 11 k-points): 89 s on 16 vCPUs (AMD EPYC)."]}}